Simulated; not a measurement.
{"material": "amorphous Ti₈₆Ta₁₄ oxide", "nominal_atomic_percent": {"O": 67.43, "Ta": 4.56, "Ti": 28.01}, "how_its_cells_were_made": "The learned potential PET-MAD-S 1.6 cooled 6 melts of about 99 atoms (starting temperature 2800 to 3400 K) at 61 to 75 K/ps, with its pressure corrected to DFT's, to 45% of their starting temperature, and then to 300 K in a few ps. VASP, in r²SCAN+rVV10 without spin, then relaxed each glass's atoms and volume at 0 K. Springs kept the hot anions from pairing. So fast a quench leaves more disorder than a real glass has, and the composition may really crystallise or unmix.", "cell": "Number 2 of 6. One cell's values scatter about the glass's.", "atoms_in_the_cell": {"O": 66, "Ta": 4, "Ti": 28}, "structure": {"method": "A learned potential's quench, last relaxed in r²SCAN+rVV10 by our DFT code.", "cubic_cell_side_angstrom": 10.429, "positions_angstrom": {"O": [[8.86, 6.98, 4.92], [5.36, 3.08, 4.74], [7.37, 8.0, 1.69], [2.55, 5.63, 10.03], [0.24, 8.99, 7.35], [2.96, 9.98, 7.93], [9.83, 4.12, 2.71], [7.94, 3.7, 10.22], [0.14, 6.01, 7.36], [6.7, 6.29, 6.46], [9.91, 1.63, 3.51], [10.32, 5.06, 5.19], [3.82, 2.06, 6.68], [3.7, 4.37, 2.97], [10.11, 6.91, 2.16], [4.6, 0.53, 4.24], [5.45, 10.32, 6.91], [7.67, 5.7, 2.87], [6.81, 0.81, 1.08], [1.16, 7.64, 9.98], [1.88, 9.74, 3.51], [2.21, 4.05, 5.18], [6.3, 3.8, 1.82], [8.14, 9.39, 6.64], [5.84, 2.73, 9.62], [7.12, 1.64, 5.88], [4.12, 3.94, 0.36], [3.82, 8.08, 9.62], [0.22, 4.49, 9.81], [2.76, 2.23, 9.25], [10.08, 9.38, 4.59], [2.62, 4.91, 7.72], [8.08, 4.13, 5.02], [9.56, 9.8, 1.62], [1.59, 6.96, 4.61], [3.45, 8.6, 5.37], [3.94, 1.61, 1.63], [0.98, 2.02, 0.96], [9.72, 1.25, 6.09], [4.86, 7.62, 7.38], [1.7, 0.41, 5.99], [9.34, 9.02, 9.65], [8.55, 4.26, 7.64], [3.72, 9.26, 2.02], [8.52, 6.83, 7.99], [6.5, 8.01, 4.39], [6.55, 8.54, 9.01], [1.98, 1.79, 3.5], [2.24, 7.3, 7.33], [0.29, 0.77, 8.78], [7.75, 10.14, 3.67], [1.71, 10.02, 0.44], [9.52, 6.55, 10.29], [1.15, 2.93, 7.54], [4.78, 0.33, 9.75], [2.36, 7.05, 1.74], [7.2, 5.93, 9.85], [5.21, 6.09, 1.28], [1.59, 4.59, 1.67], [9.06, 1.61, 0.68], [5.11, 5.56, 8.84], [8.01, 0.93, 8.58], [7.56, 2.29, 3.36], [3.76, 5.87, 5.76], [4.4, 7.25, 3.49], [5.68, 5.48, 4.23]], "Ta": [[8.29, 8.82, 4.92], [4.98, 9.43, 8.46], [6.04, 4.52, 0.11], [1.6, 5.66, 6.03]], "Ti": [[5.29, 1.33, 5.71], [6.2, 6.94, 2.73], [10.21, 7.74, 8.63], [7.51, 1.77, 10.08], [0.14, 0.49, 0.15], [3.4, 5.29, 1.48], [8.84, 4.99, 9.26], [4.23, 1.99, 10.36], [9.01, 8.17, 1.0], [0.79, 6.06, 0.61], [2.73, 8.57, 0.6], [9.35, 0.2, 7.56], [9.46, 5.68, 3.45], [2.31, 1.49, 7.44], [5.19, 7.06, 5.47], [8.85, 5.6, 6.4], [0.65, 0.46, 4.42], [3.49, 6.41, 8.53], [2.78, 8.05, 3.67], [2.14, 9.03, 6.65], [8.5, 2.29, 5.01], [6.55, 6.84, 8.25], [6.72, 4.03, 3.6], [1.76, 3.84, 8.97], [0.88, 2.92, 2.45], [3.37, 0.51, 2.93], [3.98, 4.3, 4.72], [8.17, 0.82, 2.28]]}}, "density": {"method": "The volume that VASP's r²SCAN+rVV10 gave after the learned potential's quench.", "known_error": "It was 4% from the measured density (root mean square) in 45 oxide glasses and dense films.", "g_per_cm3": 4.57}, "thermal_conductivity": {"method": "Calculated by the harmonic theory of Allen and Feldman, in r²SCAN+rVV10 without spin, by our plane-wave PAW DFT code. That relaxed the cell's atoms again at its volume, to 0.003 eV/Å, and found its force constants by perturbation theory, at 500 eV and Γ. They were interpolated to 4×4×4 wavevectors, with the long-ranged forces of the Born charges. A mode's diffusivity sums its couplings to the others by the heat flux, and we gave that sum's delta function a Gaussian's standard deviation of 1.3 meV, which is four spacings of the lower half of the modes. The modes have Bose–Einstein statistics, and the structure is frozen at every temperature. Anharmonicity, the long free paths of sound waves, any electrons' heat and a film's interfaces are left out.", "known_error": "It usually reads low, and it failed its check on films. For about 55 bulk oxide glasses at room temperature, it gave a median 0.8 of the measured value, and 0.65 to 1.1 for eight in ten. About a quarter of those were measured as diffusivities, which we multiplied by our own heat capacities. For 19 oxide and nitride films the median was 0.8 too, but that range was 0.5 to 1.6, and it predicted the changes between one laboratory's films no better than assuming none. In–Zn and In–Ga–Zn oxides read 0.45 to 0.75, and no oxide of Hf or Zr could be checked. Other temperatures are nearly unchecked, and the cold values can be much lower still, as Si₃N₄'s was at 100 K.", "at_300_k_w_per_m_k": 1.06, "along_x_y_and_z_at_300_k_w_per_m_k": [1.07, 1.04, 1.07], "by_temperature_w_per_m_k": {"100 K": 0.461, "150 K": 0.684, "200 K": 0.851, "250 K": 0.972, "300 K": 1.06, "400 K": 1.17, "500 K": 1.24, "600 K": 1.27}}, "dielectric_response": {"method": "Perturbation theory in r²SCAN+rVV10 by our DFT code, on a shifted 2×2×2 mesh, with the ions' part from the harmonic modes at Γ. One soft mode can dominate that part in a cell.", "known_error": "These weren't themselves checked against measurements. In 356 oxide cells both constants were a median 2% above those of a method in VASP, whose static constant erred by about 25% against measured oxides. That one was 1.6 to 1.8 times too high for five of nine films with much La or Zr, and only 0.4 to 0.6 of the four highest measured constants, those of Nb₂O₅, SrTa₂O₆, LaLuO₃ and a bismuth borate.", "electronic_dielectric_constant": 5.46, "static_dielectric_constant": 28.7, "mean_born_charges_e": {"O": -2.62, "Ta": 6.43, "Ti": 5.26}}, "run_times": ["r²SCAN+rVV10 relaxation, perturbation theory with a field and Allen–Feldman sums in our DFT code (98 atoms): 486 s on 16 vCPUs (AMD EPYC)."]}